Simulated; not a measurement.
{"formula": "NaLuP2S6", "space_group": "P-1", "property": "surface energy and band edges", "of": {"face": "(1 0 1)", "termination": "S, with S at 0.13 Å and S at 0.79 Å beneath it as cut"}, "method": {"name": "r²SCAN on a slab, with HSE06 for the band edges that are marked so", "program": "dft", "known_error": "In our tests on ten faces, ionisation energies were on average 0.4 eV off in HSE06 and 0.8 in r²SCAN, and up to 1.1 and 1.7 too low (MgO), and seven faces' affinities 0.3 and 0.4 eV off on average, and up to 0.9 and 1.2; the surface energy is untested."}, "notes": ["The cut breaks 5.0 Lu–S (2.72 to 3.45 Å) and 5.0 Na–S (2.95 to 3.16 Å) bonds per nm², for the two new faces together.", "The slab is bare and stoichiometric. A learned potential (PET-OMat) chose its cut and starting positions, from which r²SCAN relaxed it, with its middle held. A reconstruction may have been missed.", "The remaining notes are on the crystal's structure and ground state.", "The gap in r²SCAN is typically 20 to 30% too narrow, by our tests."], "values": {"surface_energy_J_per_m2": 0.26, "ionisation_energy_eV": 6.26, "electron_affinity_eV": 3.35, "ionisation_energy_hse06_eV": 6.65, "electron_affinity_hse06_eV": 3.08, "gap_at_face_eV": 2.91, "tensile_surface_stress_averaged_over_directions_N_per_m": 0.3, "outer_atoms_move_out_from_slab_middle_A": {"S": -0.01}}, "structure": {"cell": {"a": 6.841, "b": 7.044, "c": 9.27, "alpha": 86.76, "beta": 87.65, "gamma": 88.15}, "sites": [["Na", "2i", 0.0305, 0.1067, 0.2282], ["Lu", "2i", 0.4643, 0.6164, 0.2386], ["P", "2i", 0.1536, 0.5358, 0.5217], ["P", "2i", 0.4335, 0.8924, 0.9354], ["S", "2i", 0.1635, 0.526, 0.7405], ["S", "2i", 0.1996, 0.7968, 0.0564], ["S", "2i", 0.2049, 0.7918, 0.4233], ["S", "2i", 0.33, 0.3339, 0.4325], ["S", "2i", 0.355, 0.3197, 0.0582], ["S", "2i", 0.3758, 0.0248, 0.7438]], "relaxed_in": "r²SCAN", "starting_structure": "a measured one from the Crystallography Open Database", "slab": {"atoms": 60, "thickness_A": 16.8, "surface_cell": {"a": 7.04, "b": 11.29, "gamma": 88.5}}}, "ground_state": {"method": "r²SCAN", "program": "dft", "energy_above_hull_meV_per_atom": 0, "magnetic_order": "none"}, "run_times": {"this_property": ["The learned potential PET-OMat, first guess at the structure, which DFT may not use (20 atoms): 11 s on 4 vCPUs (AMD EPYC).", "The learned potential PET-OMat, screening and relaxations of candidate slabs, 3 runs (at most 128 atoms): from 68 s (1 face) to 11 min (15 faces) on 16 vCPUs, summing to 14 min.", "r²SCAN relaxation in a fixed cell, 6 runs (cell with vacuum): from 27 s (40 atoms, 6 k-points, 5 steps) to 2.4 min (120 atoms, 4 k-points, 7 steps) on 16 vCPUs, summing to 5.8 min.", "r²SCAN single point, 10 runs: from 9 s (20 atoms, 48 k-points) to 73 s (120 atoms, 6 k-points, cell with vacuum) on 16 vCPUs (AMD EPYC), summing to 4.0 min.", "r²SCAN single point, 2 runs (20 atoms, 30 k-points): 15 to 18 s each on 4 vCPUs (AMD EPYC).", "r²SCAN single point with band energies, 3 runs (6 k-points, cell with vacuum): from 58 s (60 atoms, bands at 17 k-points) to 2.4 min (120 atoms, bands at 14 k-points) on 16 vCPUs, summing to 4.4 min.", "r²SCAN single point with band energies, 2 runs (20 atoms, bands at 1 k-point): 11 s (18 k-points) and 14 s (24 k-points) on 4 vCPUs (AMD EPYC).", "HSE06 single point with band energies (20 atoms, 24 k-points, bands at 3 k-points): 24 s on 32 vCPUs (Intel Xeon).", "HSE06 single point, 3 runs (cell with vacuum): from 59 s (40 atoms, 4 k-points) to 1.9 min (80 atoms, 2 k-points) on 16 vCPUs (AMD EPYC), summing to 3.9 min.", "Together these used 8.9 vCPU-hours.", "These runs were for 3 cuts of its faces together."]}}